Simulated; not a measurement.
{"formula": "MgMnWO6", "space_group": "P4_2nm", "property": "refractive index and optical absorption", "method": {"name": "r²SCAN+U by independent particles, moved to HSE06's gap, without excitons, local fields, phonons or spin–orbit coupling", "program": "dft", "known_error": "We have no test on magnets, and in our tests on 54 other crystals with direct gaps over 1.2 eV, it missed the refractive index measured below the gap by 3% on average."}, "notes": ["In a magnet one shift for all transitions is crude, and those within an ion's own shell, which colour many such crystals, are missing. If p, d or f levels of W form a band edge, spin–orbit coupling mixes them, which can brighten a weak or forbidden transition, though not one that parity forbids, and can shrink the spread between polarisations.", "The onsets share the error of HSE06's gap. In our tests on 44 magnetic insulators of 3d metals, HSE06 missed the measured gap, mostly an edge of absorption, by 0.7 eV on average, and was usually too wide.", "The remaining notes are on the crystal's structure and ground state.", "In our tests on oxides, the gap in r²SCAN with a U missed measured ones by 0.5 eV on average, and was about as often too wide as too narrow.", "r²SCAN+U can choose the wrong magnetic order, or give one to a crystal that really has none."], "structure": {"cell": {"a": 4.582, "c": 8.852}, "sites": [["Mg", "2a", 0, 0, 0], ["Mn", "2a", 0, 0, 0.3293], ["W", "2a", 0, 0, 0.667], ["O", "4c", 0.1848, 0.1848, 0.4954], ["O", "4c", 0.2024, 0.2024, 0.1739], ["O", "4c", 0.2072, 0.2072, 0.8169]], "relaxed_in": "r²SCAN+U (U = 1.7 eV on Mn and 3 eV on W)", "starting_structure": "a calculated one from the Alexandria database"}, "values": {"refractive_index_at_long_wavelengths": 2.42, "electronic_permittivity": 5.85, "refractive_index_at_589_nm": 2.57, "refractive_index_at_589_nm_by_polarisation": {"across c": 2.53, "along c": 2.63}, "birefringence_at_long_wavelengths": 0.093, "birefringence_at_589_nm": 0.094, "abbe_number": null, "onset_of_direct_absorption_at_1_per_μm_eV": 3.05, "onset_above_band_gap_eV": 0.71, "onset_of_direct_absorption_at_10_per_μm_eV": 3.53, "direct_absorption_at_589_nm_per_μm": 0, "efficiency_of_an_ideal_solar_cell_0.5_μm_thick_by_direct_absorption_percent": 4.2}, "ground_state": {"method": "r²SCAN+U", "program": "dft", "energy_above_hull_meV_per_atom": 61, "magnetic_order": "antiferromagnetic"}, "notes_on_the_results": {"notes": ["Every transition is moved up by 0.95 eV, which makes the least direct gap 2.33 eV, as in HSE06. That is also its band gap.", "The transition across r²SCAN+U's least direct gap is forbidden or nearly so: its Kane energy 2|p|²/m is under 0.01 eV. The first transition at that point whose mean Kane energy is 1 eV or more lies 1.19 eV higher.", "Direct absorption that is under 1 per μm, but can still matter in a thick piece, begins at the least direct gap of 2.33 eV.", "Some polarisation reaches 1 per μm at 3.02 eV, and at 3.30 eV all of them do, a spread of 0.28 eV. By axis, it is first reached at 3.02 eV across c and 3.30 eV along c. In between, the strongest absorption falls back to 1.4 per μm, at 3.08 eV.", "Up to 9 eV, the mean ε₂, smoothed by 0.1 eV, has a peak of 9.9 at 5.8 eV.", "The mean index rises by 0.1336 from 656 to 486 nm, for an Abbe number of 11.7, which doesn't count, since the crystal absorbs at or near those wavelengths.", "Sunlight (AM1.5G) offers 8.4 mA/cm² above the band gap of 2.33 eV, of which a film 500 nm thick on a mirror, with no reflection at its front, absorbs 2.3. With only the radiative loss of a perfect absorber with that gap, a film's efficiency would be 4.2%."]}, "run_times": {"this_property": ["HSE06 single point with band energies (36 atoms, 32 k-points, bands at 1 k-point, spin-polarised): 74 s on 16 vCPUs (AMD EPYC).", "r²SCAN+U single point with independent-particle optics (36 atoms, 128 k-points, 279 bands, k·p interpolation between the k-points, spin-polarised): 2.4 min on 16 vCPUs (AMD EPYC).", "r²SCAN+U single point with independent-particle optics (36 atoms, 128 k-points, 1 k-point for the optics, 84 empty bands, spin-polarised): 85 s on 16 vCPUs (AMD EPYC).", "Together these used 80 vCPU-minutes."]}}